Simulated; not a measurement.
{"formula": "Tl2BrF3", "space_group": "C2/m", "property": "band gap", "method": {"name": "HSE06, without phonons or spin–orbit coupling, but for the values that name the coupling", "program": "dft", "known_error": "In our tests on 150 semiconductors to which it gave 1 to 4 eV, HSE06 missed the measured gap by 0.3 eV on average, and was up to about 1 eV too narrow in ionic ones."}, "notes": ["The change that spin–orbit coupling makes to the gap is from HSE06 made self-consistent with it.", "Coordinates of k are in the reciprocal axes of the conventional cell."], "structure": {"cell": {"a": 16.909, "b": 4.37, "c": 8.083, "beta": 120.25}, "sites": [["Tl", "4i", 0.1199, 0, 0.1951], ["Tl", "4i", 0.3831, 0, 0.1863], ["Br", "4i", 0.1689, 0, 0.5484], ["F", "4i", 0.0265, 0, 0.8719], ["F", "4i", 0.2073, 0, 0.0737], ["F", "4i", 0.3947, 0, 0.8667]], "relaxed_in": "r²SCAN+rVV10", "starting_structure": "a calculated one from the Alexandria database"}, "values": {"band_gap_eV": 2.67, "gap_type": "indirect", "valence_top_at": "Γ", "conduction_bottom_at": "zone-boundary point k = (1, 0, −0.5)", "least_direct_gap_eV": 2.83, "least_direct_gap_at": "zone-boundary point k = (1, 0, −0.5)", "band_gap_with_spin_orbit_eV": 2.65, "least_direct_gap_with_spin_orbit_eV": 2.78}, "ground_state": {"method": "r²SCAN+rVV10", "program": "dft", "energy_above_hull_meV_per_atom": 7, "band_gap_eV": 1.95, "band_gap_with_spin_orbit_eV": 1.92, "magnetic_order": "none"}, "run_times": {"this_property": ["HSE06 single point with band energies, 2 runs (12 atoms): 11 s (16 k-points, bands at 1 k-point) and 22 s (48 k-points, bands at 5 k-points) on 16 vCPUs (AMD EPYC).", "HSE06+SOC single point with band energies (12 atoms, 16 k-points, bands at 1 k-point): 42 s on 16 vCPUs (AMD EPYC).", "Together these used 20 vCPU-minutes."]}}